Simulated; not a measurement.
{"formula": "CdGa2Te4", "space_group": "I-4", "property": "surface energy and band edges", "of": {"face": "(1 1 0)", "termination": "half a plane of CdGa, with Te at 0.10 Å beneath it as cut"}, "method": {"name": "r²SCAN+rVV10 on a slab, with HSE06 for the band edges that are marked so", "program": "dft", "known_error": "In our tests on ten faces, ionisation energies were on average 0.4 eV off in HSE06 and 0.8 in r²SCAN, and up to 1.1 and 1.7 too low (MgO), and seven faces' affinities 0.3 and 0.4 eV off on average, and up to 0.9 and 1.2; the surface energy is untested."}, "notes": ["The band edges are the crystal's own, and leave out the face's states in the gap.", "The cut leaves half of one plane on each side, and a face that ends in a whole plane can have very different values.", "The cut breaks 7.8 Ga–Te (2.63 to 2.64 Å) and 3.9 Cd–Te (2.82 Å) bonds per nm², for the two new faces together.", "The slab is bare and stoichiometric. A learned potential (PET-OMat) chose its cut and starting positions, from which r²SCAN+rVV10 relaxed it, with its middle held. A reconstruction may have been missed.", "The remaining notes are on the crystal's structure and ground state.", "The gap in r²SCAN+rVV10 is typically 20 to 30% too narrow, by our tests.", "With spin–orbit coupling a gap in r²SCAN+rVV10 is usually too narrow, so it needn't be nearer the real one than the gap without."], "caution": "Some of these results are doubtful; see the notes after them.", "values": {"surface_energy_J_per_m2": 0.69, "ionisation_energy_eV": 5.45, "electron_affinity_eV": 3.85, "ionisation_energy_hse06_eV": 5.64, "electron_affinity_hse06_eV": 3.63, "gap_at_face_eV": 1.39, "empty_surface_states_below_conduction_bottom_eV": 0.21, "tensile_surface_stress_averaged_over_directions_N_per_m": 0.7, "outer_atoms_move_out_from_slab_middle_A": {"Ga": -0.57, "Cd": -1.06}}, "structure": {"cell": {"a": 6.166, "c": 11.767}, "sites": [["Cd", "2a", 0, 0, 0], ["Ga", "2b", 0, 0, 0.5], ["Ga", "2c", 0, 0.5, 0.25], ["Te", "8g", 0.2238, 0.2481, 0.6386]], "relaxed_in": "r²SCAN+rVV10", "starting_structure": "a measured one from the Crystallography Open Database", "slab": {"atoms": 84, "thickness_A": 26.2, "surface_cell": {"a": 8.72, "b": 11.77, "gamma": 90.0}}}, "ground_state": {"method": "r²SCAN+rVV10", "program": "dft", "energy_above_hull_meV_per_atom": 0, "magnetic_order": "none"}, "notes_on_the_results": {"notes": ["Relaxing forms new Ga–Ga bonds of 2.50 Å.", "It moves Te atoms by up to 2.9 Å, so the values are of a face that has rearranged, and may no longer end as it was cut.", "The values leave out spin–orbit coupling, which takes the crystal's gap from 1.60 to 1.33 eV, and can move both band edges.", "Another cut of this face, which the learned potential puts about as low or lower, wasn't calculated to the end or failed a check."]}, "run_times": {"this_property": ["The learned potential PET-OMat, first guess at the structure, which DFT may not use (7 atoms): 7 s on 4 vCPUs (AMD EPYC).", "The learned potential PET-OMat, screening and relaxations of candidate slabs, 4 runs (at most 128 atoms): from 66 s (1 face) to 4.0 min (13 faces) on 16 vCPUs, summing to 8.0 min.", "r²SCAN+rVV10 single point, 26 runs: from 11 s (14 atoms, 40 k-points) to 3.1 min (56 atoms, 45 k-points, cell with vacuum) on 16 vCPUs (AMD EPYC), summing to 31 min.", "r²SCAN+rVV10 single point, 4 runs: from 10 s (7 atoms, 54 k-points) to 23 s (14 atoms, 45 k-points) on 4 vCPUs (AMD EPYC), summing to 62 s.", "r²SCAN+rVV10 single point, 2 runs (7 atoms): 40 s (64 k-points) and 2.1 min (960 k-points) on 4 vCPUs.", "r²SCAN+rVV10 relaxation in a fixed cell, 4 runs (cell with vacuum): from 81 s (56 atoms, 4 k-points, 9 steps) to 3.3 min (84 atoms, 4 k-points, 9 steps) on 16 vCPUs (AMD EPYC), summing to 8.4 min.", "r²SCAN+rVV10 single point with band energies, 2 runs (cell with vacuum): 3.6 min (56 atoms, 15 k-points, bands at 17 k-points) and 5.5 min (84 atoms, 6 k-points, bands at 14 k-points) on 16 vCPUs (AMD EPYC).", "r²SCAN+rVV10 single point with band energies, 2 runs (7 atoms, bands at 1 k-point): 6 s (32 k-points) and 8 s (4×4×4 k-mesh) on 4 vCPUs (AMD EPYC).", "HSE06 single point with band energies (7 atoms, 4×4×4 k-mesh, bands at 1 k-point): 20 s on 16 vCPUs (AMD EPYC 9R45).", "HSE06 single point, 2 runs (cell with vacuum): 3.7 min (56 atoms, 4 k-points) and 4.5 min (42 atoms, 6 k-points) on 16 vCPUs (AMD EPYC).", "Together these used 18 vCPU-hours.", "These runs were for 8 cuts of its faces together."]}}